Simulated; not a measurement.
{"formula": "TiFe2Al5", "space_group": "I4/mmm", "property": "orbital make-up of the electronic states", "method": {"name": "r²SCAN, with Löwdin's projections of the states", "program": "our DFT code", "known_error": "In our tests on 61 crystals, our DFT code and VASP agreed within 0.05 eV on a centre and 1 point on a share nine times in ten, but another choice of orbitals often changes a share by 10 to 60% of itself, and typically moves a centre by 0.1 eV, or by 0.3 for an early metal's d and 0.7 for a metal's p."}, "notes": ["Our DFT code projects the states on free atoms' orbitals, made orthogonal by Löwdin's method, and our own script averages over energy, so counts and shares are approximate.", "A shell's centre is the mean energy of the middle 80% of its filled states, over all its element's atoms, and its marks are the means around their 10% and 90% points. Its count includes its share of the bonds, so a formally empty shell has one too.", "Energies are from the Fermi level, and states are counted down to −12 eV, or −17 for Ti 3d and Al 3p. A shell may have gaps between its marks, so its centre is a mean and needn't be a level. Weight in a distant band can pull a mark far out, and the centre too.", "Densities of states are of both spins, and are converged to about 5%, except beside narrow peaks and in dips. Those at the Fermi level are averaged over about 0.1 eV, so beside a steep edge they take in its tail.", "The rest of the states lies in shells that aren't named, such as most elements' outer s, or in no orbital, as between the atoms. Most metals' empty p shells aren't projected on, so their neighbours' counts and shares take in part of that weight.", "The remaining notes are on the crystal's structure and ground state.", "r²SCAN puts the magnetic metals Cr, Fe and Co too low in energy beside many of their compounds, so one that has been made can seem unstable, most of all where that element is among its competing phases.", "r²SCAN can give a metal moments that are too large, or that the real one lacks, and can choose the wrong order."], "structure": {"cell": {"a": 3.843, "c": 15.294}, "sites": [["Ti", "2a", 0, 0, 0], ["Fe", "4e", 0, 0, 0.2471], ["Al", "2b", 0, 0, 0.5], ["Al", "8g", 0, 0.5, 0.1352]], "relaxed_in": "r²SCAN", "starting_structure": "a calculated one from the Alexandria database"}, "values": {"filled_shells": {"Ti 3d": {"electrons_per_atom": 3.2, "centre_eV": -1.92, "lower_mark_eV": -4.8, "upper_mark_eV": -0.4}, "Fe 3d": {"electrons_per_atom": 6.8, "centre_eV": -2.93, "lower_mark_eV": -4.8, "upper_mark_eV": -1.0}, "Al 3p": {"electrons_per_atom": 2.3, "centre_eV": -4.16, "lower_mark_eV": -8.3, "upper_mark_eV": -1.3}}, "states_at_the_fermi_level_per_eV_per_atom": 0.47, "mean_states_per_eV_per_atom_in_ranges_from_the_fermi_level": {"−1.5 to 0 eV": 0.47, "−0.3 to 0 eV": 0.32, "0 to 0.3 eV": 0.63, "0 to 1.5 eV": 0.69}, "shares_at_the_fermi_level_percent": {"Fe 3d": 47, "Ti 3d": 25, "Al 3p": 18, "the rest": 10}, "states_at_the_fermi_level_per_eV_per_atom_of_its_element": {"Ti 3d": 0.94, "Fe 3d": 0.89, "Al 3p": 0.13}}, "ground_state": {"method": "r²SCAN", "program": "our DFT code", "energy_above_hull_meV_per_atom": 22, "magnetic_order": "ferromagnetic"}, "notes_on_the_results": {"notes": ["Within 1.5 eV of the Fermi level the density of states, per eV and atom and averaged over about 0.1 eV, is highest (0.84) at +1.30 eV. Within 1.5 eV of the Fermi level it is lowest (0.28) at −0.20 eV."]}, "run_times": {"this_property": ["Our DFT code, r²SCAN single point with density of states (8 atoms, 10×10×10 k-mesh, 18×18×18 k-mesh for the density of states, spin-polarised): 32 s on 16 vCPUs (AMD EPYC)."]}}